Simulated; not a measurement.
{"formula": "Ta2Ni9Ir", "space_group": "P-1", "property": "Bader charges", "method": {"name": "r²SCAN, with Bader's analysis of the density", "program": "our DFT code", "known_error": "In our tests on over 100 crystals, our DFT code's and VASP's mean charges of an element differed by 0.01 e in the median, and by about 0.3 e at most, in perchlorates, where our DFT code's match a calculation with all the electrons."}, "notes": ["Sites are numbered by element in the order of the structure's list, and are given only where an element's atoms differ by 0.05 e or more.", "A Bader charge is not an oxidation state: in a salt it's usually smaller, and in an alloy it also counts how the atoms share the space.", "Our own script averages the atoms' charges, and gives any maximum of the density on a bond between two like atoms of a non-metal or metalloid to those atoms.", "Electrons between the atoms, as in an electride, count as an atom's unless the density has a maximum there.", "The values leave out spin–orbit coupling."], "values": {"mean_charges_e": {"Ta": 1.31, "Ni": -0.2, "Ir": -0.83}, "charges_of_unlike_sites_e": {"Ni1": -0.39, "Ni2": -0.01, "Ni3": -0.32, "Ni4": -0.19, "Ni5": -0.18}, "mean_basin_volumes_Å3": {"Ta": 12.4, "Ni": 11.3, "Ir": 16.7}}, "structure": {"cell": {"a": 4.395, "b": 5.792, "c": 6.278, "alpha": 68.99, "beta": 89.88, "gamma": 75.15}, "sites": [["Ta", "2i", 0.4061, 0.2776, 0.9183], ["Ni", "1a", 0, 0, 0], ["Ni", "2i", 0.0788, 0.2472, 0.5871], ["Ni", "2i", 0.1644, 0.4862, 0.1801], ["Ni", "2i", 0.2394, 0.7658, 0.75], ["Ni", "2i", 0.339, 0.9959, 0.3348], ["Ir", "1h", 0.5, 0.5, 0.5]], "relaxed_in": "r²SCAN", "starting_structure": "a calculated one from the Alexandria database"}, "ground_state": {"method": "r²SCAN", "program": "our DFT code", "energy_above_hull_meV_per_atom": 121, "magnetic_order": "none"}, "run_times": {"this_property": ["Our DFT code, r²SCAN single point with Bader charges (12 atoms, 672 k-points): 53 s on 16 vCPUs (Intel Xeon)."]}}